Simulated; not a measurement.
{"formula": "Mg4TaRh5", "space_group": "P4/mmm", "property": "electric field gradients and quadrupole couplings", "method": {"name": "r²SCAN", "program": "dft", "known_error": "In our tests on 74 crystals, 83 quadrupole couplings of various elements lay typically 10% from the measured ones, and within 25% four times in five, though small ones can be far off."}, "notes": ["The gradients are for atoms at rest. Vzz is the tensor's principal value of largest size. A coupling is the size of eQVzz/h, for the isotope's tabulated quadrupole moment Q (Stone, IAEA, INDC(NDS)-0833, 2021). A site's number counts its element's sites in the structure's order.", "Spin–orbit coupling is left out, which can move the gradients at and beside Ta. In our tests it moved some heavy elements' by next to nothing, and Bi's in Bi₂Se₃ by over half."], "caution": "Some of these results are doubtful; see the notes after them.", "structure": {"cell": {"a": 3.138, "c": 15.37}, "sites": [["Mg", "2g", 0, 0, 0.2081], ["Mg", "2g", 0, 0, 0.4016], ["Ta", "1a", 0, 0, 0], ["Rh", "1d", 0.5, 0.5, 0.5], ["Rh", "2h", 0.5, 0.5, 0.0957], ["Rh", "2h", 0.5, 0.5, 0.3009]], "relaxed_in": "r²SCAN", "starting_structure": "a calculated one from the Open Quantum Materials Database"}, "values": {"sites": {"Mg1": {"Vzz_1e21_V_per_m2": 0.14, "asymmetry": 0.0, "Vzz_axis": "along c", "isotope": "25Mg", "quadrupole_coupling_size_MHz": 0.697, "highest_NQR_line_MHz": 0.209}, "Mg2": {"Vzz_1e21_V_per_m2": 0.0}, "Ta": {"Vzz_1e21_V_per_m2": 8.34, "asymmetry": 0.0, "isotope": "181Ta", "quadrupole_coupling_size_MHz": 639, "highest_NQR_line_MHz": 137}, "Rh1": {"Vzz_1e21_V_per_m2": -1.11, "asymmetry": 0.0}, "Rh2": {"Vzz_1e21_V_per_m2": -6.58, "asymmetry": 0.0}, "Rh3": {"Vzz_1e21_V_per_m2": 0.19, "asymmetry": 0.0}}}, "ground_state": {"method": "r²SCAN", "program": "dft", "energy_above_hull_meV_per_atom": 81, "magnetic_order": "none"}, "notes_on_the_results": {"notes": ["At Mg2, Vzz is under 0.005 in size, and is counted as zero.", "At Ta, Rh1, Rh2 and Rh3, a coarser mesh of k-points may change the gradient by up to a quarter, or by 0.04 × 10²¹ V/m² where it is small."]}, "run_times": {"this_property": ["r²SCAN single point with electric field gradients (10 atoms, 2,646 k-points): 27 s on 16 vCPUs (Intel Xeon).", "r²SCAN single point with electric field gradients (10 atoms, 1,176 k-points): 38 s on 4 vCPUs (Intel Xeon).", "Together these used 9.7 vCPU-minutes."]}}